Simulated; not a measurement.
{"formula": "C18H16Br2N4", "space_group": "P2_1/c", "property": "orbital make-up of the electronic states", "method": {"name": "r²SCAN+rVV10, with Löwdin's projections of the states", "program": "our DFT code", "known_error": "In our tests on 61 crystals, our DFT code and VASP agreed within 0.05 eV on a centre and 1 point on a share nine times in ten, but another choice of orbitals often changes a share by 10 to 60% of itself, and typically moves a centre by 0.1 eV, or by 0.3 for an early metal's d and 0.7 for a metal's p."}, "notes": ["Our DFT code projects the states on free atoms' orbitals, made orthogonal by Löwdin's method, and our own script averages over energy, so counts and shares are approximate.", "A shell's centre is the mean energy of the middle 80% of its filled states, over all its element's atoms, and its marks are the means around their 10% and 90% points. Its count includes its share of the bonds, so a formally empty shell has one too.", "What a shell has below the lowest energy that is counted, as in the 2s bands of N, O and F, is left out, so its count can be short.", "Energies are from the valence-band top, and states are counted down to −12 eV. A shell may have gaps between its marks, so its centre is a mean and needn't be a level. Weight in a distant band can pull a mark far out, and the centre too.", "The shares of the highest filled and the lowest empty state are means over any states that are degenerate with them. Those within 0.3 eV can differ, since a flatter band nearby can outweigh that state.", "The rest of the states lies in shells that aren't named, such as most elements' outer s, or in no orbital, as between the atoms.", "These states are calculated without spin–orbit coupling, which would split Br 4p."], "caution": "The crystal's structure or ground state is in some doubt; see the notes after the results.", "values": {"filled_shells": {"C 2p": {"electrons_per_atom": 2.8, "centre_eV": -5.08, "lower_mark_eV": -9.5, "upper_mark_eV": -1.5}, "H 1s": {"electrons_per_atom": 0.7, "centre_eV": -5.71, "lower_mark_eV": -10.0, "upper_mark_eV": -3.1}, "N 2p": {"electrons_per_atom": 3.3, "centre_eV": -3.74, "lower_mark_eV": -8.5, "upper_mark_eV": -0.2}, "Br 4p": {"electrons_per_atom": 5.0, "centre_eV": -2.86, "lower_mark_eV": -6.0, "upper_mark_eV": -1.4}}, "shares_within_0.3_eV_of_the_valence_band_top_percent": {"N 2p": 58, "C 2p": 23, "H 1s": 3, "Br 4p": 3, "the rest": 12}, "shares_within_0.3_eV_of_the_conduction_band_bottom_percent": {"C 2p": 72, "N 2p": 21, "H 1s": 3, "Br 4p": 2, "the rest": 2}, "shares_of_the_highest_filled_state_percent": {"C 2p": 58, "N 2p": 29, "Br 4p": 12, "H 1s": 1, "the rest": 1}, "shares_of_the_lowest_empty_state_percent": {"C 2p": 70, "N 2p": 22, "H 1s": 3, "Br 4p": 2, "the rest": 3}}, "structure": {"cell": {"a": 6.851, "b": 3.9, "c": 31.232, "beta": 99.48}, "sites": [["C", "4e", 0.0315, 0.0416, 0.3028], ["C", "4e", 0.0607, 0.2561, 0.8892], ["C", "4e", 0.1065, 0.5627, 0.1307], ["C", "4e", 0.1185, 0.4609, 0.174], ["C", "4e", 0.1946, 0.2772, 0.8235], ["C", "4e", 0.2126, 0.1769, 0.8667], ["C", "4e", 0.2451, 0.7368, 0.9839], ["C", "4e", 0.2658, 0.4783, 0.1073], ["C", "4e", 0.4152, 0.5523, 0.0101], ["H", "4e", 0.0228, -0.0373, 0.2694], ["H", "4e", 0.0682, 0.176, 0.9226], ["H", "4e", 0.1162, 0.5678, 0.9768], ["H", "4e", 0.2003, 0.549, 0.5025], ["H", "4e", 0.2461, 0.1827, 0.6897], ["H", "4e", 0.2856, 0.6783, 0.4535], ["H", "4e", 0.3408, 0.4645, 0.3825], ["H", "4e", 0.3915, 0.1683, 0.6243], ["N", "4e", 0.2603, 0.573, 0.0676], ["N", "4e", 0.4242, 0.0286, 0.5508], ["Br", "4e", 0.3951, 0.1524, 0.7911]], "relaxed_in": "r²SCAN+rVV10", "starting_structure": "a measured one from the Crystallography Open Database"}, "ground_state": {"method": "r²SCAN+rVV10", "program": "our DFT code", "energy_above_hull_meV_per_atom": 326, "magnetic_order": "none"}, "notes_on_the_results": {"notes": ["The remaining notes are on the crystal's structure and ground state.", "Its volume ends 7% smaller than in the measured structure from which it began. The calculation leaves out thermal and zero-point expansion.", "In our tests on crystals of molecules, so narrow a gap in r²SCAN+rVV10 was typically 25 to 40% narrower than HSE06's, which may itself be too narrow."]}, "run_times": {"this_property": ["Our DFT code, r²SCAN+rVV10 single point with density of states (80 atoms, 84 k-points, 336-point k-mesh for the density of states): 2.7 min on 16 vCPUs (AMD EPYC)."]}}